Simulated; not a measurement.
{"formula": "TaTe2", "space_group": "P6_3/mmc", "property": "one free layer's structure and bands, and the energy to peel it off the crystal", "of": {"layer": "kind 1 of 2"}, "method": {"name": "r²SCAN+rVV10", "program": "dft", "known_error": "Layers with moments or a Hubbard U are all but untested against measurement, and in our tests of r²SCAN+rVV10 on others its exfoliation energies lay within the wide scatter of measurements for three crystals and 35% under the one measurement for a fourth, and of gapless layers only graphene has been compared, whose work function it put 0.3 eV too low."}, "notes": ["The layer's values leave out spin–orbit coupling.", "r²SCAN can give a metal moments that the real one lacks, so the layer's may be false, and so may the bands that it has with them.", "The crystal has layers of more than one kind, which stay unlike when they are free, so the energies and the spacing are their means.", "The shortest contact between the crystal's layers is Te–Te.", "The layer was relaxed with about 14 Å of vacuum between its images, keeping its symmetry, and wasn't tested for distortions or unstable vibrations. Its cell is converged to about 0.3% by its stress, with any steps made between relaxations in fixed cells.", "The space group and the ground state are the bulk crystal's, as are the sizes of the errors in the later notes, though their warnings about the method hold for the layer too.", "The remaining notes are on the crystal's structure and ground state.", "The magnetic orders were compared without spin–orbit coupling, which is strong on Ta, and can change which is lowest.", "r²SCAN+rVV10 can give a metal moments that are too large, or that the real one lacks, and can choose the wrong order."], "structure": {"free_layer": {"layer_group_in_its_standard_setting": "p-3m1", "cell": {"a": 3.696, "b": 3.696, "gamma": 120.0}, "columns": ["element", "x", "y", "height_Å", "moment_within_its_sphere_μB"], "atoms": [["Ta", 0.0, 0.0, 0.0, 0.23], ["Te", 0.3333, 0.6667, -1.799, -0.01], ["Te", 0.6667, 0.3333, 1.799, -0.01]], "relaxed_in": "r²SCAN+rVV10"}, "bulk_crystal": {"cell": {"a": 3.696, "c": 27.63}, "sites": [["Ta", "2a", 0, 0, 0], ["Ta", "2b", 0, 0, 0.25], ["Te", "4f", "1/3", "2/3", 0.0651], ["Te", "4f", "1/3", "2/3", 0.6847]], "relaxed_in": "r²SCAN+rVV10", "starting_structure": "a calculated one from the Alexandria database"}}, "values": {"exfoliation_energy_meV_per_Å2": 24.0, "exfoliation_energy_meV_per_atom": 95, "layer_band_gap_eV": 0.0, "layer_states_at_fermi_level_per_eV_per_atom": 0.49, "layer_work_function_eV": 4.5, "layer_magnetic_order": "ferromagnetic", "layer_net_moment_μB_per_formula_unit": 0.34, "layer_thickness_between_outermost_nuclei_Å": 3.6, "layer_strain_when_freed_percent": 0.0, "layer_spacing_in_the_crystal_Å": 6.91, "shortest_contact_between_layers_Å": 3.93}, "ground_state": {"method": "r²SCAN+rVV10", "program": "dft", "energy_above_hull_meV_per_atom": 27, "magnetic_order": "antiferromagnetic"}, "notes_on_the_results": {"notes": ["The crystal's own moments died in the free layer, whose moments come from a start with parallel spins.", "The remaining notes are on the crystal's structure and ground state.", "The crystal lies 27 meV per atom above another structure of this formula, one from the Materials Project in space group C2/m."]}, "run_times": {"this_property": ["r²SCAN+rVV10 single point, 11 runs (spin-polarised): from 13 s (12 atoms, 27 k-points, cell with vacuum) to 25 min (48 atoms, 225 k-points) on 16 vCPUs, summing to 79 min.", "r²SCAN+rVV10 single point (3 atoms, 225 k-points, spin-polarised, cell with vacuum): 25 s on 4 vCPUs (Intel Xeon).", "r²SCAN+rVV10 relaxation in a fixed cell, 7 runs (12 atoms, 75 k-points, spin-polarised, cell with vacuum): from 30 s (4 steps) to 46 s (2 steps) on 16 vCPUs, summing to 4.7 min.", "r²SCAN+rVV10 single point with band energies, 8 runs (spin-polarised, cell with vacuum): from 10 s (3 atoms, 225 k-points, bands at 115 k-points) to 1.9 min (12 atoms, 27 k-points, bands at 81 k-points) on 16 vCPUs (Intel Xeon), summing to 7.3 min.", "HSE06 single point with band energies, 6 runs (spin-polarised): from 4.1 min (12 atoms, 10 k-points, bands at 14 k-points, cell with vacuum) to 7.9 min (48 atoms, 6 k-points, bands at 3 k-points) on 32 vCPUs (Intel Xeon), summing to 32 min.", "PBEsol+U single point, 6 runs (4 k-points, spin-polarised): from 14 s (12 atoms, cell with vacuum) to 1.9 min (48 atoms) on 4 vCPUs (Intel Xeon), summing to 6.0 min.", "HSE06 single point (12 atoms, 10 k-points, spin-polarised, cell with vacuum): 56 s on 32 vCPUs (Intel Xeon).", "PBEsol+U search for the lowest filling of the orbitals (48 atoms, 4 k-points, spin-polarised, light settings): 53 min on 16 vCPUs (Intel Xeon).", "r²SCAN+rVV10+SOC single point with band energies, 2 runs (12 atoms, 20 k-points, cell with vacuum): 42 s (bands at 16 k-points) and 57 s (with a search for the band edges over many further k-points) on 16 vCPUs.", "Together these used 57 vCPU-hours."]}}